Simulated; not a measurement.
{"formula": "Na2Ba3Pd", "space_group": "Cmmm", "property": "Bader charges", "method": {"name": "r²SCAN, with Bader's analysis of the density", "program": "our DFT code", "known_error": "In our tests on over 100 crystals, our DFT code's and VASP's mean charges of an element differed by 0.01 e in the median, and by about 0.3 e at most, in perchlorates, where our DFT code's match a calculation with all the electrons."}, "notes": ["Sites are numbered by element in the order of the structure's list, and are given only where an element's atoms differ by 0.05 e or more.", "A Bader charge is not an oxidation state: in a salt it's usually smaller, and in an alloy it also counts how the atoms share the space.", "Our own script averages the atoms' charges, and gives any maximum of the density on a bond between two like atoms of a non-metal or metalloid to those atoms.", "Electrons between the atoms, as in an electride, count as an atom's unless the density has a maximum there."], "structure": {"cell": {"a": 6.361, "b": 19.983, "c": 4.515}, "sites": [["Na", "4i", 0, 0.2041, 0], ["Ba", "2a", 0, 0, 0], ["Ba", "4j", 0, 0.3886, 0.5], ["Pd", "2b", 0.5, 0, 0]], "relaxed_in": "r²SCAN", "starting_structure": "a calculated one from the Alexandria database"}, "values": {"mean_charges_e": {"Na": -0.24, "Ba": 0.76, "Pd": -1.79}, "charges_of_unlike_sites_e": {"Ba1": 0.51, "Ba2": 0.88}, "mean_basin_volumes_Å3": {"Na": 48.4, "Ba": 48.2, "Pd": 45.5}}, "ground_state": {"method": "r²SCAN", "program": "our DFT code", "energy_above_hull_meV_per_atom": 25, "magnetic_order": "none"}, "run_times": {"this_property": ["Our DFT code, r²SCAN single point with Bader charges (6 atoms, 320 k-points): 12 s on 4 vCPUs (AMD EPYC)."]}}